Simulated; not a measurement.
{"formula": "Ru4Al13", "space_group": "C2/m", "property": "relaxed structure and formation energy", "method": {"name": "r²SCAN", "program": "dft", "known_error": "On alloys and other crystals with few anions or none in our tests, it missed measured formation enthalpies by 0.05 eV per atom and volumes by 1.5% on average."}, "notes": ["A learned potential took the relaxation's first steps, and DFT finished it. No distortion of lower symmetry was looked for, except any that an order of spins or orbitals brings, so the crystal may be unstable against one.", "The hull is built from a list of measured and predicted phases of these elements, in the same method. Most of those were relaxed by a learned potential and then loosely by DFT, which in a few left the potential's cell as it was.", "In our tests the cohesive energies of 22 transition metals missed by 0.4 eV per atom on average, and a compound carries its elements' errors in proportion.", "The states at the Fermi level are averaged over about 0.1 eV.", "A label such as Ru1 counts that element's sites, in the structure's order.", "The formation energy is relative to hcp Ru and fcc Al.", "The relaxed crystal is itself among the listed phases, one from the Materials Project."], "values": {"formation_energy_eV_per_atom": -0.571, "energy_above_hull_meV_per_atom": 0, "cohesive_energy_eV_per_atom": 4.8, "band_gap_eV": 0.0, "states_at_fermi_level_per_eV_per_atom": 0.21, "unenhanced_sommerfeld_coefficient_mJ_per_K2_per_mol_of_atoms": 0.49, "density_g_per_cm3": 4.81, "volume_Å3_per_atom": 15.35, "magnetic_order": "none", "dimensions_of_bonding": 3, "is_polar": false, "nearest_neighbours_Å": {"Ru–Al": 2.43, "Al–Al": 2.55}, "neighbours": {"Ru1": "10 Al at 2.50 to 2.72 Å", "Ru2 and Ru3": "10 Al at 2.49 to 2.78 Å and 1 Ru at 3.02 to 3.05 Å", "Ru4": "11 Al at 2.53 to 2.83 Å", "Ru5": "10 Al (9 at 2.43 to 2.66 and 1 at 3.13 Å)", "Al1": "2 Ru at 2.54 Å and 10 Al (4 at 2.78, 4 at 2.84 and 2 at 3.26 Å) [cuboctahedron]", "Al2": "4 Ru at 2.54 Å and 8 Al (4 at 2.86, 2 at 2.92 and 2 at 2.96 Å)", "Al3": "3 Ru (1 at 2.51, 1 at 2.52 and 1 at 2.66 Å) and 7 Al at 2.58 to 2.92 Å", "Al4": "2 Ru at 2.43 Å (175° apart) and 11 Al at 2.99 to 3.26 Å", "Al5 and Al8": "4 Ru at 2.52 to 2.83 Å and 7 Al at 2.56 to 2.82 Å", "Al6": "2 Ru at 2.49 and 2.51 Å and 10 Al at 2.73 to 3.00 Å", "Al7": "4 Ru (1 at 2.53, 1 at 2.62 and 2 at 3.13 Å) and 10 Al at 2.72 to 3.10 Å", "Al9": "7 Al at 2.55 to 2.78 Å and 4 Ru (1 at 2.58, 2 at 2.66 and 1 at 2.68 Å)", "Al10": "3 Ru (1 at 2.51, 1 at 2.57 and 1 at 2.73 Å) and 7 Al (1 at 2.57 and 6 at 2.89 to 2.96 Å)", "Al11": "3 Ru (1 at 2.50, 1 at 2.61 and 1 at 2.66 Å) and 9 Al at 2.68 to 3.17 Å", "Al12, Al13, Al14 and Al15": "3 Ru at 2.52 to 2.82 Å and 9 Al at 2.65 to 3.17 Å"}, "lowest_mixture_of_other_formulas": [{"formula": "RuAl6", "space_group": "Cmcm", "share_of_atoms": 0.515, "formation_energy_eV_per_atom": -0.346, "structure_is_from": "the Materials Project"}, {"formula": "RuAl2", "space_group": "Fddd", "share_of_atoms": 0.485, "formation_energy_eV_per_atom": -0.769, "structure_is_from": "the Materials Project"}], "energy_above_that_mixture_meV_per_atom": -20}, "structure": {"cell": {"a": 15.862, "b": 8.163, "c": 12.695, "beta": 107.77}, "sites": [["Ru", "4i", 0.0982, 0, 0.875], ["Ru", "4i", 0.0991, 0, 0.5154], ["Ru", "4i", 0.4085, 0, 0.5126], ["Ru", "4i", 0.4148, 0, 0.1174], ["Ru", "8j", 0.1813, 0.2973, 0.2221], ["Al", "2a", 0, 0, 0], ["Al", "4h", 0, 0.2495, 0.5], ["Al", "4i", 0.0178, 0, 0.6702], ["Al", "4i", 0.1757, 0, 0.2157], ["Al", "4i", 0.1886, 0, 0.7259], ["Al", "4i", 0.2619, 0, 0.5495], ["Al", "4i", 0.2649, 0, 0.9561], ["Al", "4i", 0.4192, 0, 0.7152], ["Al", "4i", 0.428, 0, 0.9198], ["Al", "4i", 0.4319, 0, 0.3257], ["Al", "8j", 0.0091, 0.2332, 0.1696], ["Al", "8j", 0.1331, 0.2167, 0.3917], ["Al", "8j", 0.1362, 0.2227, 0.0192], ["Al", "8j", 0.179, 0.278, 0.836], ["Al", "8j", 0.1858, 0.28, 0.6092]], "relaxed_in": "r²SCAN", "before_relaxation": {"source": "a calculated one from the Materials Project", "space_group": "C2/m", "cell": {"a": 15.853, "b": 8.163, "c": 12.691, "beta": 107.76}, "sites": [["Ru", "4i", 0.0981, 0, 0.875], ["Ru", "4i", 0.0992, 0, 0.5155], ["Ru", "4i", 0.4084, 0, 0.5125], ["Ru", "4i", 0.4146, 0, 0.1173], ["Ru", "8j", 0.1813, 0.2973, 0.222], ["Al", "2a", 0, 0, 0], ["Al", "4h", 0, 0.2496, 0.5], ["Al", "4i", 0.0179, 0, 0.6702], ["Al", "4i", 0.175, 0, 0.2151], ["Al", "4i", 0.1887, 0, 0.7258], ["Al", "4i", 0.2618, 0, 0.5488], ["Al", "4i", 0.2648, 0, 0.9563], ["Al", "4i", 0.419, 0, 0.715], ["Al", "4i", 0.428, 0, 0.9198], ["Al", "4i", 0.4319, 0, 0.3255], ["Al", "8j", 0.0089, 0.2337, 0.1699], ["Al", "8j", 0.1331, 0.2172, 0.3918], ["Al", "8j", 0.1361, 0.2232, 0.0191], ["Al", "8j", 0.1789, 0.2778, 0.8359], ["Al", "8j", 0.1859, 0.2796, 0.6092]]}}, "notes_on_the_results": {"notes": ["Another structure of this formula, in space group C2/m too, lies 2 meV per atom above the crystal, which counts as a tie, and has nearly the same volume.", "No lower state came from starting with parallel or opposed spins."]}, "run_times": {"relaxation_and_ground_state": ["The learned potential PET-MAD, first guess at the structure, which DFT may not use (51 atoms): 11 s on 4 vCPUs (Intel Xeon).", "r²SCAN single point, 14 runs: from 12 s (51 atoms, 50 k-points, light settings) to 3.1 min (102 atoms, 25 k-points, spin-polarised, light settings) on 16 vCPUs, summing to 17 min.", "r²SCAN relaxation (51 atoms, 64 k-points, 6 steps): 1.9 min on 16 vCPUs (AMD EPYC).", "r²SCAN single point with band energies (51 atoms, 72 k-points, bands at 116 k-points): 71 s on 16 vCPUs (AMD EPYC).", "Together these used 5.4 vCPU-hours."]}}